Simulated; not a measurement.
{"formula": "C14H4N2O8Zn2", "space_group": "P4_2/mnm", "property": "band gap", "method": {"name": "HSE06, without phonons or spin–orbit coupling, but for the values that name the coupling", "program": "dft", "known_error": "In our tests on crystals other than halides to which it gave 4 to 6 eV, HSE06 missed 14 measured band gaps by 0.4 eV on average, nearly always too narrow, and 28 edges of absorption by as much, either way."}, "notes": ["HSE06's band edges were sought on its k-mesh, at points where the ground state's bands lie at or near their edges, and where its own levels pointed to a narrower gap. So a place that symmetry doesn't fix is usually taken from those bands, and is only rough.", "Coordinates of k are in the reciprocal axes of the conventional cell."], "values": {"band_gap_eV": 4.02, "gap_type": "indirect", "valence_top_at": "near k = (0.28, 0, 0.08)", "conduction_bottom_at": "M", "least_direct_gap_eV": 4.06, "least_direct_gap_at": "near k = (0.22, 0.22, 0)", "band_gap_with_spin_orbit_eV": 4.01}, "structure": {"cell": {"a": 7.07, "c": 19.797}, "sites": [["Zn", "4e", 0, 0, 0.2222], ["C", "4e", 0, 0, 0.4626], ["C", "8j", 0.1152, 0.1152, 0.356], ["C", "8j", 0.1198, 0.1198, 0.4259], ["C", "8j", 0.2355, 0.2355, 0.3103], ["O", "8j", 0.2147, 0.2147, 0.2481], ["O", "8j", 0.3482, 0.3482, 0.3393], ["N", "4e", 0, 0, 0.3229], ["H", "8j", 0.2171, 0.2171, 0.4495]], "relaxed_in": "r²SCAN+rVV10", "starting_structure": "a measured one from the Crystallography Open Database"}, "ground_state": {"method": "r²SCAN+rVV10", "program": "dft", "energy_above_hull_meV_per_atom": 201, "band_gap_eV": 2.75, "magnetic_order": "none"}, "notes_on_the_results": {"notes": ["The gap with spin–orbit coupling is HSE06's, less the 0.01 eV that the coupling takes from the gap in r²SCAN on this structure."]}, "run_times": {"this_property": ["HSE06 single point with band energies (60 atoms, 9 k-points, bands at 7 k-points): 43 s on 32 vCPUs (AMD EPYC).", "r²SCAN single point (60 atoms, 16 k-points): 27 s on 4 vCPUs (AMD EPYC).", "r²SCAN single point (60 atoms, 50 k-points): 17 s on 16 vCPUs (AMD EPYC).", "r²SCAN single point with band energies, 3 runs (60 atoms, 16 k-points): from 12 s (bands at 7 k-points) to 20 s (bands at 23 k-points) on 16 vCPUs (AMD EPYC), summing to 50 s.", "r²SCAN+SOC single point with band energies (60 atoms, 16 k-points, with a search for the band edges over many further k-points): 40 s on 16 vCPUs (AMD EPYC).", "Together these used 53 vCPU-minutes.", "Of these, the runs added for a study of the band edges with spin–orbit coupling (methods run: r²SCAN, r²SCAN+SOC) used 30 vCPU-minutes.", "A calculation may also rest on runs that weren't added for it."]}}